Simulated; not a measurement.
{"formula": "Li5YS4", "space_group": "Immm", "property": "spin–orbit splittings at the band edges", "method": {"name": "r²SCAN with spin–orbit coupling", "program": "dft", "known_error": "In our tests on 11 semiconductors with no atom heavier than tellurium, r²SCAN's split-off energies were typically 5% under the measured ones (in Carrier and Wei, arXiv:cond-mat/0403409), while its gaps are usually too narrow, and its spin splittings have had only one test against measurement (Sakano et al., arXiv:1205.3005)."}, "notes": ["The bands, and so the gap, were made self-consistent with spin–orbit coupling, with no atom moved.", "The crystal has an inversion, which with time reversal keeps every level twofold, so no band's spins are split.", "Coordinates of k are in the reciprocal axes of the conventional cell.", "The remaining notes are on the crystal's structure and ground state.", "The gap in r²SCAN is typically 20 to 30% too narrow, by our tests."], "structure": {"cell": {"a": 3.898, "b": 7.082, "c": 13.389}, "sites": [["Li", "2a", 0, 0, 0], ["Li", "8l", 0, 0.2126, 0.3214], ["Y", "2d", 0.5, 0, 0.5], ["S", "4h", 0, 0.2643, 0.5], ["S", "4j", 0.5, 0, 0.2909]], "relaxed_in": "r²SCAN", "starting_structure": "a calculated one from the Alexandria database"}, "values": {"r²SCAN_gap_without_the_coupling_eV": 2.82, "r²SCAN_gap_with_the_coupling_eV": 2.82, "valence_top_at": "near k = (0.15, 0, 0.01)", "conduction_bottom_at": "zone-boundary point k = (0, 0, 1)", "valence_spin_splitting_meV": 0, "valence_spin_splitting_coefficient_α_eV_Å": 0, "conduction_spin_splitting_meV": 0, "conduction_spin_splitting_coefficient_α_eV_Å": 0}, "ground_state": {"method": "r²SCAN", "program": "dft", "energy_above_hull_meV_per_atom": 44, "magnetic_order": "none"}, "notes_on_the_results": {"notes": ["Without the coupling, neither edge is a threefold level that lies clear of the other bands, so no split-off energy is given."]}, "run_times": {"this_property": ["r²SCAN+SOC single point with band energies (10 atoms, 48 k-points, with a search for the band edges over many further k-points): 6 s on 16 vCPUs (Intel Xeon)."]}}